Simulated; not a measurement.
{"formula": "C7H4FeN2O6", "space_group": "Pna2_1", "property": "electric field gradients and quadrupole couplings", "method": {"name": "r²SCAN+rVV10", "program": "dft", "known_error": "In our tests on 74 crystals, none a known magnet or with a U, 83 quadrupole couplings lay typically 10% from the measured ones, but small ones can be far off, and in four salts with nearly degenerate d orbitals Fe's Mössbauer splittings were mostly 1.6 to 3 times too large."}, "notes": ["The gradients are for atoms at rest. Vzz is the tensor's principal value of largest size. A coupling is the size of eQVzz/h, for the isotope's tabulated quadrupole moment Q (Stone, IAEA, INDC(NDS)-0833, 2021). A site's number counts its element's sites in the structure's order.", "The gradients are those of the magnetic state, whose order, uneven filling of the orbitals or slight distortion can give a site a gradient or an asymmetry that the structure's symmetry forbids. Where it makes a site's atoms differ, the largest is given. An NQR line leaves out the hyperfine field of that order, which would split it.", "Our tests had no ²H, and no ¹⁴N in a molecule. Where water or a CH₃, NH₃ or NH₄ group turns, a measured coupling is an average, and can be far smaller.", "The remaining notes are on the crystal's structure and ground state.", "Without a U, the gap in r²SCAN+rVV10 of a compound with moments on an open d shell can be several times too narrow.", "r²SCAN+rVV10 can choose the wrong magnetic order, or give one to a crystal that really has none."], "caution": "Some of these results are doubtful; see the notes after them.", "values": {"sites": {"Fe": {"Vzz_1e21_V_per_m2": 13.6, "asymmetry": 0.49}, "C1": {"Vzz_1e21_V_per_m2": 3.49, "asymmetry": 0.12}, "C2": {"Vzz_1e21_V_per_m2": 3.58, "asymmetry": 0.84}, "C3": {"Vzz_1e21_V_per_m2": 3.77, "asymmetry": 0.64}, "C4": {"Vzz_1e21_V_per_m2": 3.62, "asymmetry": 0.27}, "C5": {"Vzz_1e21_V_per_m2": 3.82, "asymmetry": 0.33}, "C6": {"Vzz_1e21_V_per_m2": -1.36, "asymmetry": 0.84}, "C7": {"Vzz_1e21_V_per_m2": 3.14, "asymmetry": 0.76}, "O1": {"Vzz_1e21_V_per_m2": -11.4, "asymmetry": 0.62, "isotope": "17O", "quadrupole_coupling_size_MHz": 7.08, "highest_NQR_line_MHz": 2.0}, "O2": {"Vzz_1e21_V_per_m2": -10.7, "asymmetry": 0.81, "isotope": "17O", "quadrupole_coupling_size_MHz": 6.61, "highest_NQR_line_MHz": 1.8}, "O3": {"Vzz_1e21_V_per_m2": 13.0, "asymmetry": 0.2, "isotope": "17O", "quadrupole_coupling_size_MHz": 8.05, "highest_NQR_line_MHz": 2.4}, "O4": {"Vzz_1e21_V_per_m2": -11.7, "asymmetry": 0.45, "isotope": "17O", "quadrupole_coupling_size_MHz": 7.27, "highest_NQR_line_MHz": 2.1}, "O5": {"Vzz_1e21_V_per_m2": -11.5, "asymmetry": 0.51, "isotope": "17O", "quadrupole_coupling_size_MHz": 7.13, "highest_NQR_line_MHz": 2.05}, "O6": {"Vzz_1e21_V_per_m2": -12.4, "asymmetry": 0.44, "isotope": "17O", "quadrupole_coupling_size_MHz": 7.69, "highest_NQR_line_MHz": 2.23}, "N1": {"Vzz_1e21_V_per_m2": -6.34, "asymmetry": 0.05, "Vzz_axis": "at 56° to its shortest bond (to C)", "isotope": "14N", "quadrupole_coupling_size_MHz": 3.13, "highest_NQR_line_MHz": 2.39}, "N2": {"Vzz_1e21_V_per_m2": -9.77, "asymmetry": 0.34, "Vzz_axis": "at 60° to its shortest bond (to C)", "isotope": "14N", "quadrupole_coupling_size_MHz": 4.83, "highest_NQR_line_MHz": 4.03}, "H1": {"Vzz_1e21_V_per_m2": 2.77, "asymmetry": 0.06, "isotope": "2H", "quadrupole_coupling_size_MHz": 0.191, "highest_NQR_line_MHz": 0.146}, "H2": {"Vzz_1e21_V_per_m2": 2.83, "asymmetry": 0.03, "isotope": "2H", "quadrupole_coupling_size_MHz": 0.195, "highest_NQR_line_MHz": 0.148}, "H3": {"Vzz_1e21_V_per_m2": 2.71, "asymmetry": 0.08, "isotope": "2H", "quadrupole_coupling_size_MHz": 0.187, "highest_NQR_line_MHz": 0.144}, "H4": {"Vzz_1e21_V_per_m2": 2.91, "asymmetry": 0.09, "isotope": "2H", "quadrupole_coupling_size_MHz": 0.201, "highest_NQR_line_MHz": 0.155}}}, "structure": {"cell": {"a": 8.958, "b": 8.493, "c": 11.486}, "sites": [["Fe", "4a", 0.109, 0.0718, 0.0016], ["C", "4a", 0.014, 0.6487, 0.2017], ["C", "4a", 0.0067, 0.8017, 0.1622], ["C", "4a", 0.106, 0.5435, 0.142], ["C", "4a", 0.1307, 0.7392, 0.5656], ["C", "4a", 0.1792, 0.8086, 0.4473], ["C", "4a", 0.1679, 0.7364, 0.015], ["C", "4a", 0.2514, 0.2945, 0.4119], ["O", "4a", -0.0199, 0.1963, 0.1136], ["O", "4a", 0.0923, 0.9092, 0.4029], ["O", "4a", 0.1638, 0.2032, 0.3519], ["O", "4a", 0.204, 0.6259, 0.6044], ["O", "4a", 0.2007, 0.2602, 0.9055], ["O", "4a", 0.267, 0.4347, 0.3839], ["N", "4a", 0.0845, 0.8485, 0.0678], ["N", "4a", 0.1822, 0.5875, 0.0479], ["H", "4a", 0.0605, 0.1095, 0.7051], ["H", "4a", 0.0501, 0.3871, 0.7769], ["H", "4a", 0.117, 0.4222, 0.1701], ["H", "4a", 0.1596, 0.0921, 0.3795]], "relaxed_in": "r²SCAN+rVV10", "starting_structure": "a measured one from the Crystallography Open Database"}, "ground_state": {"method": "r²SCAN+rVV10", "program": "dft", "energy_above_hull_meV_per_atom": 198, "magnetic_order": "antiferromagnetic"}, "notes_on_the_results": {"notes": ["Where the asymmetry is near 1, Vzz's sign and axis say little.", "The remaining notes are on the crystal's structure and ground state.", "Its volume ends 7% smaller and its cell's b ends 7% shorter than in the measured structure from which it began. The calculation leaves out thermal and zero-point expansion."]}, "run_times": {"this_property": ["r²SCAN+rVV10 single point with electric field gradients (80 atoms, 54 k-points, spin-polarised): 27 min on 32 vCPUs (Intel Xeon).", "r²SCAN+rVV10 single point with electric field gradients (80 atoms, 54 k-points, spin-polarised): 5.5 min on 16 vCPUs (AMD EPYC).", "r²SCAN+rVV10 single point with electric field gradients, with its SCF unconverged (80 atoms, 54 k-points, spin-polarised): 19 min on 16 vCPUs (AMD EPYC).", "r²SCAN+rVV10 single point (80 atoms, 54 k-points, spin-polarised): 23 min on 16 vCPUs (AMD EPYC).", "Together these used 27 vCPU-hours."]}}